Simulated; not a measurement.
{"formula": "Sc3Ni2Ga", "space_group": "P4/mmm", "property": "phonon-limited electrical resistivity", "method": {"name": "Harmonic phonons and their coupling to the electrons by linear response in r²SCAN, without spin–orbit coupling, and then the Boltzmann equation, whose result our own script scales to the converged plasma energy", "program": "dft", "known_error": "In our tests it gave 0.35 to 1.6 times the measured resistivities of 37 compounds, and typically 0.85 times."}, "notes": ["The mesh of phonons stands for a supercell 13 Å wide. The electrons' smearing of 0.4 eV, with which the phonons were calculated, can hide a weak charge-density wave. For the sums over the Fermi surface, the phonons and their coupling were interpolated onto a much denser mesh.", "The resistivity that is given without an axis is the inverse of the conductivity's mean over directions, the mean free path is a mean too, and the plasma energy a root mean square.", "In our tests on 20 superconductors, λ in r²SCAN was typically 1.5 times the value inferred from experiment."], "values": {"resistivity_300K_microohm_cm": 23, "resistivity_by_axis_300K_microohm_cm": {"a": 19, "c": 40}, "resistivity_rise_300K_percent_per_K": 0.35, "resistivity_77K_microohm_cm": 4.4, "resistivity_of_8nm_wire_along_best_of_three_axes_300K_microohm_cm": 23, "current_weighted_mean_free_path_300K_nm": 4.9, "drude_lifetime_300K_fs": 8.8, "electronic_thermal_conductivity_by_wiedemann_franz_300K_W_per_m_K": 32, "plasma_energy_eV": 5.0, "plasma_energy_by_axis_eV": {"a": 5.3, "c": 4.0}, "root_mean_square_fermi_speed_1e6_m_per_s": 0.51, "states_of_both_spins_at_fermi_level_per_eV_per_atom": 0.6, "electron_phonon_coupling_lambda": 0.42, "transport_electron_phonon_coupling": 0.49, "phonon_energy_below_which_half_of_the_transport_coupling_lies_meV": 10, "phonon_energy_below_which_half_of_the_resistivity_at_77K_lies_meV": 9.6}, "structure": {"cell": {"a": 3.193, "c": 9.792}, "sites": [["Sc", "1a", 0, 0, 0], ["Sc", "2g", 0, 0, 0.3154], ["Ni", "2h", 0.5, 0.5, 0.163], ["Ga", "1d", 0.5, 0.5, 0.5]], "relaxed_in": "r²SCAN", "starting_structure": "a calculated one from the Alexandria database"}, "ground_state": {"method": "r²SCAN", "program": "dft", "energy_above_hull_meV_per_atom": 23, "magnetic_order": "none"}, "notes_on_the_results": {"notes": ["In μΩ cm, the resistivity is 1207 times the transport coupling, λ_tr, over the square of the plasma energy in eV, times 0.97 for how fully 300 K excites the phonons, and times 0.97 for the rest: the current favours the states that scatter least, and the bands change within kT of the Fermi level. The rise with temperature and the value at 77 K are by Ziman's formula, which at 77 K lay 10 to 80% above the full Boltzmann equation in our tests.", "The wire is a square one along a, the best of three directions at right angles, whose walls scatter every electron diffusely. Wires in other directions may differ: in our two tests on cubic metals, they gave up to 7% more in NiAl, and about twice as much in ReO₃.", "The mean free path isn't scaled to the converged plasma energy, and its convergence with the mesh for the Fermi surface wasn't checked. With an eighth of the points on the mesh for the Fermi surface, the resistivity comes out 2% higher, and changes by up to 5% along single directions, and the wire's differs by 1%. That is usually mostly the coarser mesh's own error, and no error bar. The full mesh's density of states is within 3% of the converged one. The phonons' own mesh wasn't refined. At q = (0, 0, 0.5), q = (0.5, 0, 0.5) and q = (0.5, 0.5, 0.5) in the reciprocal axes of the cell that is given, where a distortion would double the primitive cell, the phonons are merely interpolated, so an instability there could be missed."]}, "run_times": {"this_property": ["r²SCAN single point, 2 runs (6 atoms): 6 s (100 k-points) and 21 s (864 k-points) on 4 vCPUs (Intel Xeon).", "r²SCAN relaxation (6 atoms, 384 k-points, 4 steps): 15 s on 4 vCPUs (Intel Xeon).", "r²SCAN DFPT electron–phonon coupling with its ground state, Boltzmann resistivity and Eliashberg equations (6 atoms, 432 k-points, 16-point q-mesh, 8,192-point fine k- and q-mesh): 40 min on 60 vCPUs (AMD EPYC).", "Together these used 40 vCPU-hours."]}}